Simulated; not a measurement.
{"formula": "Zr2TiInC", "space_group": "P4/mmm", "property": "optical response and colour of a metal", "method": {"name": "r²SCAN", "program": "dft", "known_error": "In our tests on 21 metals, its reflectance near 633 nm missed the measured one by 4 percentage points in the median, but by 19 to 28 in copper, TiN and AuAl₂, and in an earlier test by 38 in VN."}, "notes": ["The spectrum is that of independent particles, without local fields or spin–orbit coupling. The free electrons' damping isn't calculated, but taken as 0.1 eV. The transitions between bands are smeared by 0.1 eV, and their lifetimes, which would smooth peaks and dips, are left out.", "A reflectance is a flat surface's at normal incidence, and the colour is that of its mirror reflection in daylight. They and ε are means over polarisations. The film is free-standing and has that mean ε, and the sunlight is AM1.5G. The sphere is far smaller than the wavelength, and a value for a range is a mean over photon energy.", "These are the figures of the magnetic order that is given, and can change much with that order. The plasma energy and colour can be far off if the moments are false.", "The lowest plasmon is taken as the first energy at which ε₁ rises through zero with an ε₂ under 2, or under 5 if that zero is sharp. The strongest peak of energy loss can lie far higher. Over 8 eV ε₁ often grazes zero, so the plasmon can be many eV wide, and another zero could have counted. Its energy hasn't been tested against measurement.", "The remaining notes are on the crystal's structure and ground state.", "r²SCAN can give a metal moments that are too large, or that the real one lacks, and can choose the wrong order."], "caution": "The crystal's structure or ground state is in some doubt; see the notes after the results.", "structure": {"cell": {"a": 4.605, "c": 4.21}, "sites": [["Zr", "2e", 0, 0.5, 0.5], ["Ti", "1a", 0, 0, 0], ["In", "1c", 0.5, 0.5, 0], ["C", "1b", 0, 0, 0.5]], "relaxed_in": "r²SCAN", "starting_structure": "a calculated one from the Alexandria database"}, "values": {"unscreened_plasma_energy_of_free_electrons_eV": 2.91, "least_unscreened_plasma_energy_over_polarisations_eV": 2.85, "polarisation_of_plasmon_and_onset": "none, as they are those of the mean ε", "lowest_plasmon_eV": 15.91, "interband_onset_eV": null, "reflectance_percent": {"450 nm": 54, "550 nm": 50, "633 nm": 47, "650 nm": 46}, "permittivity_at_633_nm": {"ε1": 15, "ε2": 18}, "interband_ε2": {"0.5 eV": 28, "0.75 eV": 20, "1 eV": 15, "1.25 eV": 15, "1.5 eV": 15, "2 eV": 19, "3 eV": 19, "5 eV": 9.3}, "colour_CIELAB": {"L*": 76, "a*": -1, "b*": -4, "C*": 4}, "sunlight_absorbed_by_an_opaque_piece_percent": 52, "daylight_through_a_10_nm_film_percent": 20, "width_of_hyperbolic_range_eV": 0.0, "absorption_of_a_small_sphere_in_water_um2_per_um3": {"400 to 700 nm": 9.8, "700 to 1350 nm": 4.7}, "mean_interband_ε2_from_800_to_2500_nm": 18}, "ground_state": {"method": "r²SCAN", "program": "dft", "energy_above_hull_meV_per_atom": 23, "magnetic_order": "ferromagnetic", "kind_of_order_is_decided_in_this_method": false}, "notes_on_the_results": {"notes": ["The free electrons' plasma energy is 2.91 eV (2.9 across c and 3.0 along c). The mean ε₁ first rises through zero at 0.73 eV, but with an ε₂ of 23 that is too damped to count as a plasmon. The lowest zero that is sharp, or has little loss, is the plasmon at 15.91 eV.", "Up to 8 eV, the mean ε₂ of the transitions between bands has a local peak of 23 at 2.5 eV. It is already over 1 at 0.3 eV, the lowest energy that is looked at, so no onset is given. A clear window, in which it stays under 1 just above the plasmon, is looked for only where the plasmon lies under 5 eV.", "At 633 nm, depending on the polarisation, it reflects 48% across c and 44% along c, a contrast of 4 points.", "The absorption of a small sphere of it in water has no strong, clear peak between 0.5 and 5 eV, but rises to 49 μm² per μm³ by 5 eV. The sphere's plasmon needs ε₁ near −3.5 and a small ε₂.", "From 5.00 eV to 5.78 eV, ε₁ is negative for one polarisation and positive for another, and that is the widest of several such stretches. But to count as hyperbolic it has to be larger in size than ε₂ in both, and no such range is 0.05 eV wide. Within that stretch it comes nearest at 5.63 eV, where ε is −1.7 + 7.7i across c and 2.1 + 9.9i along c.", "The remaining notes are on the crystal's structure and ground state.", "The magnetic order is undecided, since the lowest states are too close to rank with confidence."]}, "run_times": {"this_property": ["r²SCAN single point with independent-particle optics (5 atoms, 1,024 k-points, 70 bands, k·p interpolation between the k-points, spin-polarised): 82 s on 4 vCPUs (AMD EPYC)."]}}